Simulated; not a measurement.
{"molecule": "Co(acac)", "what": "How (acetylacetonato)cobalt ionises, takes up an electron and breaks into ions, in the gas", "formula": "C5H7CoO2", "ligands": {"acac": "acetylacetonato"}, "about": "Each species is calculated as one molecule in vacuum, in its lowest form found. Molecules are chosen to fill series, and some have never been made.", "series": ["The ions of M(acac), in the gas", "The ions of CoX, in the gas", "The ions of Co(acac)ₙ, in the gas", "Ions by the loss of acac from M(acac), in the gas", "Ions by the loss of X from CoX, in the gas", "Ions by the loss of acac from Co(acac)ₙ, in the gas"], "method": {"program": "PySCF 2.15.1, with density fitting. Our own code converges most of its orbitals, by direct minimisation, moves the atoms, and does some of its sums in a faster order.", "structures": "Relaxed in ωB97X-D3(BJ) and def2-TZVP (def2-SVP on C and H past 12 atoms), with core potentials beyond Kr, and with diffuse s and p functions for an anion. Differences of its forces gave the harmonic vibrations. Hirshfeld's charges and spins rest on spherical, spin-restricted Hartree–Fock atoms in their ground configurations, with fractional fillings.", "search": "A neutral's shapes, conformers and spins were searched with the learned potential OrbMol-v2, and then with DFT. Each ion was relaxed in its likely spins, first in def2-SVP, from the neutral's structure, from forms that the potential proposed and, with up to 8 atoms, from stretched and bent ones. It's the lowest form that any start reached, even if its bonds changed. Other isomers weren't searched for, and may lie lower.", "energies": "Differences of single points on those structures, with all electrons and scalar relativity (X2C), in x2c-TZVPPall with diffuse s, p and d functions (on H, x2c-TZVPall with a diffuse s). Each electronic state is the lowest found in ωB97X-D3(BJ), and the other methods start from it. Open shells are unrestricted, and so is a singlet where that was found to lower it. The main method is ωB97M-V, whose VV10 term is added after convergence, and B2GP-PLYP is a double hybrid. Each species has the spin that is lowest in ωB97M-V, unless all three other functionals put another lower. PBE0, and r²SCAN more so, tend to spread a hole or an extra electron too widely, which makes such ions too stable. An anion counts only if it holds its electron, in ωB97M-V and at its own structure, since the energy of one that doesn't depends on the basis.", "CCSD(T)": "On BHandHLYP's determinant of the same state, in x2c-QZVPPall with diffuse s to f functions (on H, x2c-TZVPPall with diffuse s and p). The empty orbitals are cut to the natural ones with fillings over about 10⁻⁴, and MP2 adds the rest. The valence is correlated, with the outer core of groups 1 to 12 and the filled d shell of groups 13 and 14. It isn't extrapolated to a complete basis.", "shared_terms": "Every method's value includes the same spin–orbit shift, from two-component X2C with Boettger's screening, in a split-valence basis, with 30% exact and 70% non-collinear Slater exchange, whose spin part is scaled where a transition metal's spin would otherwise change. In tests that scaling itself lowered a state by up to 0.14 eV (2% of an ionisation energy), and which states had it isn't recorded. The shift can also miss much of a degenerate level's lowering, which matters most in small radicals of heavy metals. Adiabatic values and thresholds are for 0 K, with the same unscaled zero-point energies. Vertical ones have none. An affinity is positive where the anion lies below the neutral.", "neutrals_whose_search_was_refined_in_PBE0-D3(BJ)_in_dft": ["Co(acac)", "acac"]}, "checks_against_measurements": ["On 24 measured vertical ionisation energies of transition metals' compounds (d⁰ and d¹⁰ halides and oxides, metallocenes and two carbonyls), ωB97M-V is off by a mean of 0.22 eV (2.3%), which passes the limit of 5% that was set beforehand, as do its trends. It had no case like this one, so this counts as unchecked.", "On 23 measured adiabatic ionisation energies of transition metals' compounds (small oxides, carbonyls, Cp compounds and three monofluorides), ωB97M-V is off by a mean of 0.22 eV (2.9%), which passes the limit of 5% that was set beforehand, as do its trends. It had no case like this one, so this counts as unchecked.", "On 36 measured adiabatic electron affinities of transition metals' compounds (mostly oxides and carbonyls, with only two halides), ωB97M-V is off by a mean of 0.20 eV (9.8%), which passes the limit of 12% that was set beforehand, as do its trends. It had no case like this one, so this counts as unchecked.", "On 14 measured vertical detachment energies (two thirds of them of metal halides' closed-shell anions), ωB97M-V is off by a mean of 0.13 eV (2.7%), but that is too few to judge. It gave no value for 1 more. Its mean signed error is -2.0%, and its largest is 0.22 eV. Its differences between related molecules are 17% off, and 5 of the 5 that are clearly not zero have the right sign. The other methods' mean errors are PBE0-D3(BJ) 11.1% on 14, r²SCAN-D4 15.0% on 14, B2GP-PLYP-D3(BJ) 5.4% on 14, CCSD(T) 1.2% on 14.", "On 16 measured thresholds of dissociative ionisation (of halomethanes, three hydrides and three carbonyls), ωB97M-V is off by a mean of 0.25 eV (2.1%), which passes the limit of 3% that was set beforehand, as do its trends. It had no case like this one, so this counts as unchecked.", "Vertical affinities and the other thresholds have no check of their own."], "check_of_the_search": "120 of these molecules, of up to 25 atoms, were drawn at random and calculated again from other starts, with twice the search. Of 63 main-group ones, 59 kept their ionisation energies and adiabatic affinity within 0.05 eV (about 0.5% of an ionisation energy), and in 1 a value changed by over 0.2 eV or only one search found the ion. Of 57 with a transition metal, 54 kept their ionisation energies and adiabatic affinity within 0.05 eV (about 0.5% of an ionisation energy), and in none a value changed by over 0.2 eV or only one search found the ion.", "check_in_a_second_code": "Psi4 1.11 repeated ωB97M-V's single points for 56 small molecules drawn at random, from its own first guess and with no search for the electronic state. Of 99 adiabatic ionisation energies and affinities, 88 agree within 0.02 eV (about 0.2% of an ionisation energy, or 1% of an affinity), and 9 differ by over 0.1 eV. In 8 of those Psi4's total energies are the higher, as they would be if it stopped in a higher state. The median difference is 0.3 meV. ", "doubts": ["Some of these results are doubtful; see the notes after them."], "ionisation": {"vertical_ionisation_energy": {"eV": {"ωB97M-V": 6.76, "PBE0-D3(BJ)": 6.62, "r²SCAN-D4": 6.8, "B2GP-PLYP-D3(BJ)": 6.32, "CCSD(T)": 6.72}, "agreement": "They agree on its sign, and span 0.48 eV (7% of ωB97M-V's).", "of_which_eV": {"spin–orbit": 0.0}}, "adiabatic_ionisation_energy": {"eV": {"ωB97M-V": 6.58, "PBE0-D3(BJ)": 6.45, "r²SCAN-D4": 6.61, "B2GP-PLYP-D3(BJ)": 6.15, "CCSD(T)": 6.52}, "agreement": "They agree on its sign, and span 0.46 eV (7% of ωB97M-V's).", "of_which_eV": {"zero-point": 0.01, "spin–orbit": 0.0}}, "the_ion's_relaxation_from_the_neutral's_structure_in_ωB97M-V_eV": -0.18, "the_orbital_that_is_emptied_in_ωB97M-V": {"percent_on": {"Co 3d": 79, "Co 4s": 18}, "rms_radius_Å": 1.1, "without_that_electron_it_is_a": "quartet"}}, "attachment": {"vertical_electron_affinity": {"eV": {"ωB97M-V": 0.12, "PBE0-D3(BJ)": 0.38, "r²SCAN-D4": 0.6, "B2GP-PLYP-D3(BJ)": 0.26, "CCSD(T)": 0.38}, "agreement": "They agree on its sign, and span 0.48 eV (400% of ωB97M-V's).", "of_which_eV": {"spin–orbit": 0.0}}, "adiabatic_electron_affinity": {"eV": {"ωB97M-V": 0.34, "PBE0-D3(BJ)": 0.46, "r²SCAN-D4": 0.59, "B2GP-PLYP-D3(BJ)": 0.61, "CCSD(T)": 0.46}, "agreement": "They agree on its sign, and span 0.27 eV (79% of ωB97M-V's).", "of_which_eV": {"zero-point": 0.04, "spin–orbit": 0.0}}, "anion's_vertical_detachment_energy": {"eV": {"ωB97M-V": 0.57, "PBE0-D3(BJ)": 0.72, "r²SCAN-D4": 0.99, "B2GP-PLYP-D3(BJ)": 0.22, "CCSD(T)": 0.87}, "agreement": "They agree on its sign, and span 0.77 eV (135% of ωB97M-V's).", "of_which_eV": {"spin–orbit": -0.05}}, "the_ion's_relaxation_from_the_neutral's_structure_in_ωB97M-V_eV": -0.19, "the_extra_electron's_orbital_in_the_relaxed_anion_in_ωB97M-V": {"percent_on": {"Co 4s": 69, "beyond the free atoms' filled and partly filled shells": 22}, "rms_radius_Å": 2.3, "without_that_electron_it_is_a": "triplet"}}, "breaking": {"a_threshold_is": "The least energy that an electron has to bring, for two parts at rest in their lowest forms. An ion can appear later than that, since no barrier or rate of breaking is calculated, and attachment happens only at the molecule's resonances, which aren't calculated either. A negative threshold means that the step gives out energy. To break a bond into neutrals or an ion pair, an electron usually has to excite the molecule first, which can take several eV more than the energy given. Only the breaks that are listed were calculated, and another, such as one within a ligand or the loss of H2 or HX, may need less.", "breaks": [{"parts": [{"species": "Co", "name": "cobalt atom", "spins": {"Co": "quartet", "Co⁺": "triplet", "Co⁻": "triplet"}, "in_ωB97M-V_eV": {"adiabatic ionisation energy": 7.25, "adiabatic electron affinity": 1.0}}, {"species": "acac", "name": "the neutral radical of the acetylacetonato ligand", "spins": {"acac": "doublet", "acac⁺": "singlet", "acac⁻": "singlet"}, "in_ωB97M-V_eV": {"adiabatic ionisation energy, to acac⁺ (rearranged)": 8.28, "adiabatic electron affinity": 2.71}, "notes": ["acac⁺ has 1 new O–C contact at a bonding distance (1.54 Å).", "In the search's def2-SVP, the lowest form with the neutral's bonds is a triplet 1.3 eV higher, which may not be a minimum."]}], "thresholds": [{"bond dissociation energy at 0 K": "Co(acac) → Co + acac", "eV": {"ωB97M-V": 3.9, "PBE0-D3(BJ)": 3.66, "r²SCAN-D4": 3.86, "B2GP-PLYP-D3(BJ)": 3.27, "CCSD(T)": 4.09}, "agreement": "They agree on its sign, and span 0.82 eV (21% of ωB97M-V's).", "of_which_eV": {"zero-point": -0.1, "spin–orbit": 0.0}}, {"dissociative ionisation": "e⁻ + Co(acac) → Co⁺ + acac + 2 e⁻", "eV": {"ωB97M-V": 11.15, "PBE0-D3(BJ)": 11.29, "r²SCAN-D4": 11.84, "B2GP-PLYP-D3(BJ)": 10.69, "CCSD(T)": 11.49}, "agreement": "They agree on its sign, and span 1.15 eV (10% of ωB97M-V's).", "of_which_eV": {"zero-point": -0.1, "spin–orbit": -0.06}, "dissociation_energy_of_Co(acac)⁺_into_these_in_ωB97M-V_eV": 4.56}, {"dissociative ionisation": "e⁻ + Co(acac) → Co + acac⁺ (rearranged) + 2 e⁻", "eV": {"ωB97M-V": 12.18, "PBE0-D3(BJ)": 12.03, "r²SCAN-D4": 12.28, "B2GP-PLYP-D3(BJ)": 11.59, "CCSD(T)": 12.46}, "agreement": "They agree on its sign, and span 0.87 eV (7% of ωB97M-V's).", "of_which_eV": {"zero-point": -0.07, "spin–orbit": 0.0}, "dissociation_energy_of_Co(acac)⁺_into_these_in_ωB97M-V_eV": 5.6}, {"dissociative attachment": "e⁻ + Co(acac) → Co⁻ + acac", "eV": {"ωB97M-V": 2.9, "PBE0-D3(BJ)": 2.8, "r²SCAN-D4": 2.95, "B2GP-PLYP-D3(BJ)": 2.4, "CCSD(T)": 3.03}, "agreement": "They agree on its sign, and span 0.63 eV (22% of ωB97M-V's).", "of_which_eV": {"zero-point": -0.1, "spin–orbit": 0.0}, "dissociation_energy_of_Co(acac)⁻_into_these_in_ωB97M-V_eV": 3.24}, {"dissociative attachment": "e⁻ + Co(acac) → Co + acac⁻", "eV": {"ωB97M-V": 1.18, "PBE0-D3(BJ)": 0.98, "r²SCAN-D4": 1.15, "B2GP-PLYP-D3(BJ)": 0.46, "CCSD(T)": 1.34}, "agreement": "They agree on its sign, and span 0.88 eV (75% of ωB97M-V's).", "of_which_eV": {"zero-point": -0.09, "spin–orbit": 0.0}, "dissociation_energy_of_Co(acac)⁻_into_these_in_ωB97M-V_eV": 1.53}, {"ion pair": "e⁻ + Co(acac) → Co⁺ + acac⁻ + e⁻", "eV": {"ωB97M-V": 8.43, "PBE0-D3(BJ)": 8.6, "r²SCAN-D4": 9.13, "B2GP-PLYP-D3(BJ)": 7.88, "CCSD(T)": 8.74}, "agreement": "They agree on its sign, and span 1.25 eV (15% of ωB97M-V's).", "of_which_eV": {"zero-point": -0.09, "spin–orbit": -0.06}}]}], "notes": ["In ωB97M-V the lowest dissociative ionisation here is e⁻ + Co(acac) → Co⁺ + acac + 2 e⁻, at 11.15 eV. It's the lowest in the other methods too.", "In ωB97M-V the lowest dissociative attachment here is e⁻ + Co(acac) → Co + acac⁻, at 1.18 eV. It's the lowest in the other methods too."]}, "structures": [{"species": "Co(acac)", "spin": "triplet", "⟨S²⟩_in_ωB97M-V": 2.08, "spins_relaxed": ["singlet", "triplet", "quintet"], "in_ωB97X-D3(BJ)": {"parts": [{"part": "Co", "count": 1, "Hirshfeld_charge_e": 0.27, "Hirshfeld_spin": 1.95}, {"part": "acac", "count": 1, "distances_Å": {"Co–O": [1.913, 1.913]}, "Hirshfeld_charge_e": -0.27, "Hirshfeld_spin": 0.06}], "angles_degrees": {"O–Co–O": [108]}, "zero_point_energy_eV": 3.08, "atoms_Å": "Co 0.000 0.000 0.000; C -3.326 2.404 0.403; C -2.367 1.233 0.432; O -1.213 1.479 -0.055; C -2.815 0.008 0.982; C -2.127 -1.219 1.141; C -2.860 -2.378 1.779; O -0.923 -1.473 0.799; H -3.448 2.741 -0.638; H -2.885 3.241 0.966; H -4.310 2.160 0.825; H -3.844 0.012 1.344; H -2.870 -3.225 1.075; H -2.306 -2.705 2.672; H -3.891 -2.128 2.062"}}, {"species": "Co(acac)⁺", "spin": "quartet", "⟨S²⟩_in_ωB97M-V": 3.76, "spins_relaxed": ["doublet", "quartet", "sextet"], "electronic_energies_of_other_low_spins_over_this_one_eV": {"doublet": {"ωB97M-V": 0.49, "PBE0-D3(BJ)": 0.55, "r²SCAN-D4": 0.28, "B2GP-PLYP-D3(BJ)": 0.7}}, "starts_relaxed": {"by the learned potential": 32, "by DFT": 5}, "in_ωB97X-D3(BJ)": {"parts": [{"part": "Co", "count": 1, "Hirshfeld_charge_e": 0.85, "Hirshfeld_spin": 2.71}, {"part": "acac", "count": 1, "distances_Å": {"Co–O": [1.837, 1.837]}, "Hirshfeld_charge_e": 0.15, "Hirshfeld_spin": 0.3}], "angles_degrees": {"O–Co–O": [104]}, "zero_point_energy_eV": 3.089, "atoms_Å": "Co 0.000 0.000 0.000; C -3.273 2.428 0.384; C -2.395 1.219 0.457; O -1.198 1.393 -0.024; C -2.866 0.016 1.009; C -2.164 -1.193 1.149; C -2.814 -2.394 1.762; O -0.932 -1.380 0.775; H -3.354 2.748 -0.666; H -2.793 3.251 0.938; H -4.272 2.241 0.793; H -3.895 0.021 1.369; H -2.790 -3.222 1.037; H -2.224 -2.712 2.636; H -3.848 -2.196 2.065"}}, {"species": "Co(acac)⁻", "spin": "quartet", "⟨S²⟩_in_ωB97M-V": 3.78, "spins_relaxed": ["doublet", "quartet"], "electronic_energies_of_other_low_spins_over_this_one_eV": {"doublet": {"ωB97M-V": 0.34, "PBE0-D3(BJ)": 0.29, "r²SCAN-D4": 0.22, "B2GP-PLYP-D3(BJ)": 0.61, "note": "This is a mixture of spins (⟨S²⟩ is 1.91 in ωB97M-V), so the pure doublet's gap may differ much."}}, "starts_relaxed": {"by the learned potential": 18, "by DFT": 3}, "in_ωB97X-D3(BJ)": {"parts": [{"part": "Co", "count": 1, "Hirshfeld_charge_e": -0.45, "Hirshfeld_spin": 2.89}, {"part": "acac", "count": 1, "distances_Å": {"Co–O": [2.034, 2.065]}, "Hirshfeld_charge_e": -0.55, "Hirshfeld_spin": 0.11}], "angles_degrees": {"O–Co–O": [92]}, "zero_point_energy_eV": 3.04, "atoms_Å": "Co 0.000 0.000 0.000; C -3.567 2.400 0.498; C -2.632 1.197 0.550; O -1.477 1.396 0.078; C -3.127 -0.001 1.108; C -2.401 -1.215 1.239; C -3.114 -2.406 1.871; O -1.214 -1.417 0.885; H -3.669 2.726 -0.550; H -3.109 3.231 1.057; H -4.564 2.188 0.912; H -4.157 0.006 1.470; H -3.107 -3.246 1.159; H -2.552 -2.727 2.763; H -4.152 -2.182 2.158"}}], "notes_on_the_results": {"doubts": ["In the reference determinant of B2GP-PLYP-D3(BJ), Co(acac) is a mixture of spins (⟨S²⟩ is 2.86, against 2.00 for a pure triplet), which makes B2GP-PLYP-D3(BJ) less sure.", "In B2GP-PLYP-D3(BJ), Co(acac) slid away from the electronic state that it started in.", "In B2GP-PLYP-D3(BJ), Co(acac)⁻ at the neutral's structure slid away from the electronic state that it started in.", "In the reference determinant of CCSD(T), Co(acac) at the anion's structure is a mixture of spins (⟨S²⟩ is 2.86, against 2.00 for a pure triplet), which makes CCSD(T) less sure.", "In PBE0-D3(BJ), Co(acac) at the anion's structure slid away from the electronic state that it started in.", "The lowest state of Co(acac) at the anion's structure differs from the anion's by more than one electron's orbital, so a spectrum's first strong band may be another's.", "In B2GP-PLYP-D3(BJ) the adiabatic affinity is above the vertical detachment energy, by up to 0.29 eV in electronic energy, which a method's own lowest structures and states couldn't give. These are single points on ωB97X-D3(BJ)'s, so at least one of the two values is poor there."]}, "run_times": ["ωB97X-D3(BJ) relaxations of a neutral species, with its vibrations, and its single points in four functionals and with spin–orbit coupling, and its ions at that structure, its Hartree–Fock orbitals and its dipole in small fields, in PySCF, 2 runs (14 to 15 atoms): 653 to 2,831 s each on 8 vCPUs (AMD EPYC).", "CCSD(T) in a quadruple-zeta basis, in PySCF, 5 runs (15 atoms): 8,863 to 13,983 s each on 32 vCPUs (AMD EPYC).", "search over the ions' shapes, conformers and spins, with the learned potential OrbMol-v2, 2 runs (14 to 15 atoms): 68 to 151 s each on 4 vCPUs (AMD EPYC).", "ωB97X-D3(BJ) relaxations of a cation, with its vibrations, and its single points in four functionals and with spin–orbit coupling, in PySCF, 2 runs (14 to 15 atoms): 431 to 1,127 s each on 8 vCPUs (AMD EPYC).", "ωB97X-D3(BJ) relaxations of an anion, with its vibrations, and its single points in four functionals and with spin–orbit coupling, in PySCF, 2 runs (14 to 15 atoms): 517 to 3,011 s each on 8 vCPUs (AMD EPYC, Intel Xeon).", "CCSD(T) in a quadruple-zeta basis, in PySCF, with no result as it passed its time limit: 21,604 s on 32 vCPUs (Intel Xeon).", "CCSD(T) in a quadruple-zeta basis, in PySCF (15 atoms): 9,371 s on 60 vCPUs (AMD EPYC).", "ωB97X-D3(BJ) relaxations of a neutral species, with its vibrations, and its single points in four functionals and with spin–orbit coupling, and its ions at that structure, its Hartree–Fock orbitals and its dipole in small fields, in PySCF (1 atoms): 77 s on 4 vCPUs (AMD EPYC).", "CCSD(T) in a quadruple-zeta basis, in PySCF, 3 runs (1 atoms): 13 to 25 s each on 4 vCPUs (AMD EPYC).", "ωB97X-D3(BJ) relaxations of a cation, with its vibrations, and its single points in four functionals and with spin–orbit coupling, in PySCF (1 atoms): 26 s on 4 vCPUs (AMD EPYC).", "ωB97X-D3(BJ) relaxations of an anion, with its vibrations, and its single points in four functionals and with spin–orbit coupling, in PySCF (1 atoms): 38 s on 4 vCPUs (AMD EPYC).", "CCSD(T) in a quadruple-zeta basis, in PySCF, 6 runs (14 atoms): 240 to 1,885 s each on 16 vCPUs (AMD EPYC, Intel Xeon)."]}